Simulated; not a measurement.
{"formula": "BaLa2VO5", "space_group": "Immm", "property": "relaxed structure and formation energy", "method": {"name": "r²SCAN+U (U = 1 eV on V)", "program": "dft", "known_error": "On oxides and halides with a U in our tests, it missed measured formation enthalpies by 0.03 eV per atom and volumes by 1% on average. Its competing phases and elements may have used any of our builds. Put on one zero, their energies agreed within 0.13 meV per atom in nine of ten, but about one magnetic run in fifty ended in another state."}, "notes": ["A learned potential took the relaxation's first steps, and DFT finished it. No distortion of lower symmetry was looked for, except any that an order of spins or orbitals brings, so the crystal may be unstable against one.", "The hull is built from a list of measured and predicted phases of these elements, in the same method. Most of those were relaxed by a learned potential and then loosely by DFT, which in a few left the potential's cell as it was.", "The energies of the metals with a U, and of O₂, F₂ and Cl₂, each have a shift that is fitted to measured formation enthalpies.", "A label such as O1 counts that element's sites, in the structure's order.", "The formation energy is relative to bcc Ba, double hcp La, V's fitted energy and O₂'s fitted energy.", "Our list of phases has no other structure of this formula, so none was compared.", "Its gap is called direct or indirect in the zone of the magnetic cell, which is twice as large as the crystal's primitive cell and folds its bands.", "In our tests on oxides, the gap in r²SCAN with a U missed measured ones by 0.5 eV on average, and was about as often too wide as too narrow.", "r²SCAN+U can choose the wrong magnetic order, or give one to a crystal that really has none."], "caution": "Some of these results are doubtful; see the notes after them.", "structure": {"cell": {"a": 3.982, "b": 6.013, "c": 11.776}, "sites": [["Ba", "2a", 0, 0, 0], ["La", "4j", 0.5, 0, 0.2957], ["V", "2c", 0.5, 0.5, 0], ["O", "2d", 0.5, 0, 0.5], ["O", "8l", 0, 0.2391, 0.3593]], "relaxed_in": "r²SCAN+U (U = 1 eV on V)", "before_relaxation": {"source": "a calculated one from the Open Quantum Materials Database", "space_group": "Immm", "cell": {"a": 4.003, "b": 5.988, "c": 11.752}, "sites": [["Ba", "2a", 0, 0, 0], ["La", "4j", 0.5, 0, 0.2951], ["V", "2c", 0.5, 0.5, 0], ["O", "2d", 0.5, 0, 0.5], ["O", "8l", 0, 0.2409, 0.3581]]}}, "values": {"formation_energy_eV_per_atom": -3.224, "energy_above_hull_meV_per_atom": 24, "band_gap_eV": 0.31, "gap_is_direct": false, "least_direct_gap_eV": 0.38, "density_g_per_cm3": 6.43, "volume_Å3_per_atom": 15.66, "magnetic_order": "antiferromagnetic", "kind_of_order_is_decided_in_this_method": true, "net_moment_μB_per_formula_unit": 0.0, "dimensions_of_bonding": 3, "is_polar": false, "nearest_neighbours_Å": {"V–O": 1.99, "La–O": 2.41, "Ba–O": 3.01}, "neighbours": {"Ba": "10 O (2 at 3.01 and 8 at 3.03 Å)", "La": "7 O (3 at 2.41 and 4 at 2.57 Å)", "V": "6 O (2 at 1.99 and 4 at 2.19 Å) [VO₆ octahedron, uneven bonds, angles 82 to 98°]", "O1": "2 V at 1.99 Å (180° apart), 2 La at 2.41 Å and 2 Ba at 3.01 Å", "O2": "1 V at 2.19 Å, 3 La (1 at 2.41 and 2 at 2.57 Å) and 2 Ba at 3.03 Å"}, "shortest_distances_of_other_pairs_Å": {"La–V": 3.12, "Ba–V": 3.61, "La–La": 3.76, "Ba–La": 3.85, "Ba–Ba": 3.98, "V–V": 3.98}, "lowest_mixture_of_other_formulas": [{"formula": "BaLaVO4", "space_group": "C2", "share_of_atoms": 0.518, "formation_energy_eV_per_atom": -3.159, "structure_is_by_analogy": true}, {"formula": "BaLa2O4", "space_group": "Pnma", "share_of_atoms": 0.259, "formation_energy_eV_per_atom": -3.517, "structure_is_from": "the Materials Project"}, {"formula": "La2O3", "space_group": "P-3m1", "share_of_atoms": 0.185, "formation_energy_eV_per_atom": -3.771, "structure_is_from": "the Materials Project"}, {"formula": "V", "share_of_atoms": 0.037}], "energy_above_that_mixture_meV_per_atom": 24}, "notes_on_the_results": {"notes": ["Through its 10 O, Ba shares faces with 2 Ba, 4 La and 4 V, edges with 4 La, and corners with 2 Ba and 8 La. Through its 7 O, La shares faces with 2 Ba and 2 V, edges with 2 Ba and 6 La, and corners with 4 Ba, 1 La and 2 V. Through its 6 O, V shares faces with 4 Ba and 4 La, and corners with 4 La and 2 V (V–O–V 180°).", "The lowest calculated mixture of competing phases rests on the fitted energy of V, with which that metal's compounds are usually off by 0.1 eV for each of its atoms, and seldom by over 0.3. Alloys and other metal-rich compounds of V are left out in r²SCAN+U, and one of them might lower the mixture.", "Occupations of the d shells' natural orbitals, out of 1 for each spin, with U = 1 eV on V: V, majority 0.96, 0.91, 0.87, 0.20, 0.16 and minority 0.17, 0.14, 0.07 × 2, 0.05.", "The electrons with a U may settle in several states, and this is the lowest that a search found in this cell."]}, "run_times": {"relaxation_and_ground_state": ["The learned potential PET-OMat, first guess at the structure, which DFT may not use (9 atoms): 11 s on 4 vCPUs (AMD EPYC).", "r²SCAN+U single point, 9 runs: from 11 s (9 atoms, 64 k-points, spin-polarised) to 29 s (9 atoms, 384 k-points, spin-polarised, light settings) on 4 vCPUs (AMD EPYC), summing to 2.6 min.", "r²SCAN+U single point, 8 runs (spin-polarised): from 9 s (18 atoms, 96 k-points, light settings) to 61 s (36 atoms, 120 k-points) on 16 vCPUs (AMD EPYC), summing to 3.3 min.", "r²SCAN+U search for the lowest filling of the orbitals, 2 runs (spin-polarised, light settings): 10 s (9 atoms, 16 k-points) and 10 s (18 atoms, 8 k-points) on 4 vCPUs (AMD EPYC).", "r²SCAN+U relaxation, 3 runs (spin-polarised): from 18 s (18 atoms, 64 k-points, 6 steps) to 39 s (36 atoms, 40 k-points, 5 steps) on 16 vCPUs (AMD EPYC), summing to 77 s.", "r²SCAN+U single point with band energies, 2 runs (18 atoms, 240 k-points, spin-polarised): 27 s (bands at 20 k-points) and 51 s (bands at 151 k-points) on 16 vCPUs (AMD EPYC).", "Together these used 1.8 vCPU-hours."]}}